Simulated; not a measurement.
{"formula": "ScTaPd2Sn2", "space_group": "Pmn2_1", "property": "electric field gradients and quadrupole couplings", "method": {"name": "r²SCAN", "program": "dft", "known_error": "In our tests on 74 crystals, 83 quadrupole couplings of various elements lay typically 10% from the measured ones, and within 25% four times in five, though small ones can be far off."}, "notes": ["The gradients are for atoms at rest. Vzz is the tensor's principal value of largest size. A coupling is the size of eQVzz/h, for the isotope's tabulated quadrupole moment Q (Stone, IAEA, INDC(NDS)-0833, 2021). A site's number counts its element's sites in the structure's order.", "Spin–orbit coupling is left out, which can move the gradients at and beside Ta and Sn. In our tests it moved some heavy elements' by next to nothing, and Bi's in Bi₂Se₃ by over half.", "The remaining notes are on the crystal's structure and ground state.", "In an intermetallic compound, boride, carbide or silicide of a transition metal, the gap in r²SCAN can be too wide as well as too narrow."], "caution": "Some of these results are doubtful; see the notes after them.", "structure": {"cell": {"a": 4.423, "b": 8.884, "c": 6.28}, "sites": [["Sc", "2a", 0, 0.1214, 0], ["Ta", "2a", 0, 0.6263, 0.007], ["Pd", "2a", 0, 0.3852, 0.2633], ["Pd", "2a", 0, 0.8645, 0.2451], ["Sn", "2a", 0, 0.1256, 0.4949], ["Sn", "2a", 0, 0.6267, 0.5126]], "relaxed_in": "r²SCAN", "starting_structure": "a calculated one from the Open Quantum Materials Database"}, "values": {"sites": {"Sc": {"Vzz_1e21_V_per_m2": 1.13, "asymmetry": 0.37, "Vzz_axis": "towards a neighbouring Pd", "isotope": "45Sc", "quadrupole_coupling_size_MHz": 6.04, "highest_NQR_line_MHz": 1.28}, "Ta": {"Vzz_1e21_V_per_m2": -5.18, "asymmetry": 0.65, "isotope": "181Ta", "quadrupole_coupling_size_MHz": 397, "highest_NQR_line_MHz": 81.2}, "Pd1": {"Vzz_1e21_V_per_m2": null}, "Pd2": {"Vzz_1e21_V_per_m2": null}, "Sn1": {"Vzz_1e21_V_per_m2": 3.32, "asymmetry": 0.69}, "Sn2": {"Vzz_1e21_V_per_m2": -3.09, "asymmetry": 0.52}}}, "ground_state": {"method": "r²SCAN", "program": "dft", "energy_above_hull_meV_per_atom": 9, "magnetic_order": "none"}, "notes_on_the_results": {"notes": ["In 10²¹ V/m², Vzz comes out as +1.2 (asymmetry 0.74) at Pd1 and +2.33 (asymmetry 0.40) at Pd2. That isn't given as a value, since it's what is left of large parts that cancel, on which our codes have disagreed."]}, "run_times": {"this_property": ["r²SCAN single point with electric field gradients (12 atoms, 144 k-points): 34 s on 4 vCPUs (AMD EPYC)."]}}